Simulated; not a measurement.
{"formula": "Cd3P2", "space_group": "P4_2/nmc", "property": "the band gap as a Kohn–Sham gap plus an explicit derivative discontinuity", "method": {"name": "the GLLB-SC potential, starting from the crystal as relaxed in r²SCAN", "program": "GPAW 26.7.0", "run_in": "GLLB-SC", "in_general": "Kuisma and colleagues' potential (2010) models exact exchange, and jumps when an electron is added. It runs self-consistently on the ground state's structure, in any antiferromagnetic order, without spin–orbit coupling. Against measured gaps (Tran and Blaha's list, 2017), at measured cells, ours err by 0.35 eV without bias for 29 common s–p semiconductors. They average 0.8 eV too high for 19 wide-gap insulators, and 0.9 too low for four copper(I) compounds. GPAW gives the levels and the discontinuity, and our own scripts find the band edges. Any check in JDFTx uses pseudopotentials from an atomic solver of our own, since it can't read GPAW's files.", "caveats": ["This is the tetragonal Cd₃P₂, of the Zn₃P₂ type. It has also been described as cubic."]}, "structure": {"origin_choice": 2, "cell": {"a": 8.788, "c": 12.341}, "sites": [["Cd", "8g", 0.25, 0.0398, 0.1325], ["Cd", "8g", 0.25, 0.5068, 0.3998], ["Cd", "8g", 0.25, 0.5355, 0.8511], ["P", "4c", 0.75, 0.25, 0.0073], ["P", "4d", 0.25, 0.25, 0.4906], ["P", "8f", 0.0075, 0.9925, 0.25]], "relaxed_in": "r²SCAN", "starting_structure": "a calculated one from the Materials Project"}, "values": {"band_gap_in_GLLB-SC_in_eV": 0.46, "excess_of_the_least_direct_gap_over_the_band_gap_in_GLLB-SC_in_eV": 0}, "notes_on_the_results": {"notes": ["Band gap in GLLB-SC, by GPAW, on the structure that r²SCAN gave: 0.46 eV, direct, at Γ.", "The Kohn–Sham levels lie 0.31 eV apart, and the derivative discontinuity raises the empty ones by 0.14 eV.", "Band gap in r²SCAN itself, by our DFT code in the ground state: 0.38 eV, direct, at Γ."]}, "run_times": {"this_calculation": ["GPAW, GLLB-SC ground state and band-edge search (40 atoms, 36 k-points): 82 min on 16 vCPUs (AMD EPYC)."]}}